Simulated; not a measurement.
{"formula": "YAlO3", "space_group": "P6_3/mmc", "property": "relaxed structure and ground state", "method": {"name": "RPBE", "program": "dft", "in_general": "The crystal is relaxed with density functional theory in a plane-wave PAW code, using RPBE, a GGA functional, with spin. DFT starts from a learned potential's guess (PET-MAD or PET-OMat) where that lies near the starting structure, and from the starting structure too where the guess goes far. A few collinear magnetic orders are tried wherever a moment survives, and the relaxation keeps the starting symmetry unless such an order lowers it. All this is at 0 K, for perfectly ordered crystals, without zero-point energy, spin–orbit coupling, a Hubbard U or long-range dispersion forces.", "caveats": ["This hexagonal YAlO₃ follows an early report. A later study finds that compound to hold carbonate."]}, "values": {"volume_Å3_per_atom": 12.29, "density_g_per_cm3": 4.43, "formation_energy_eV_per_atom": -3.042, "band_gap_eV": 3.57, "least_direct_gap_eV": 3.88, "magnetic_order": "none"}, "structure": {"cell": {"a": 3.505, "c": 11.548}, "sites": [["Y", "2a", 0, 0, 0], ["Al", "2c", "1/3", "2/3", 0.25], ["O", "2b", 0, 0, 0.25], ["O", "4f", "1/3", "2/3", 0.0912]], "relaxed_in": "RPBE", "starting_structure": "a calculated one from the Materials Project", "before_relaxation": {"space_group": "P6_3/mmc", "cell": {"a": 3.489, "c": 11.484}, "sites": [["Y", "2a", 0, 0, 0], ["Al", "2c", "1/3", "2/3", 0.25], ["O", "2b", 0, 0, 0.25], ["O", "4f", "1/3", "2/3", 0.0917]]}}, "notes_on_the_results": {"notes": ["Relaxed YAlO₃: space group P6_3/mmc, 10 atoms in the primitive cell, 12.29 Å³ per atom, 4.43 g/cm³", "Neighbours: Y has 8 O (6 at 2.28 and 2 at 2.89 Å). Al has 5 O (2 at 1.83 and 3 at 2.02 Å) [AlO₅ trigonal bipyramid]. O1 has 3 Al at 2.02 Å and 2 Y at 2.89 Å. O2 has 1 Al at 1.83 Å and 3 Y at 2.28 Å. The shortest Y–Y distance is 3.51 Å, Al–Al 3.51 Å and Y–Al 3.53 Å.", "Formation energy: −3.042 eV per atom, from hcp Y (space group P6_3/mmc), fcc Al (space group Fm-3m) and O₂ molecules.", "Magnetism: no moments survive from a start with parallel spins.", "Band gap (RPBE): 3.57 eV, indirect, from K to Γ. The least direct gap is 3.88 eV, at Γ."]}, "run_times": {"this_calculation": ["The learned potential PET-MAD, first guess at the structure, which DFT may not use (10 atoms): 9 s on 4 vCPUs (Intel Xeon).", "RPBE single point, 2 runs (10 atoms): 6 s (98 k-points, spin-polarised) and 7 s (484 k-points) on 4 vCPUs (AMD EPYC).", "RPBE relaxation (10 atoms, 98 k-points, 6 steps): 8 s on 4 vCPUs (Intel Xeon).", "RPBE single point with band energies, 2 runs (10 atoms, 98 k-points): 5 s (bands at 6 k-points) and 10 s (bands at 58 k-points) on 4 vCPUs (AMD EPYC).", "Together these used 3.0 vCPU-minutes."]}}